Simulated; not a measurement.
{"formula": "CaIn2Ga", "space_group": "P4/mmm", "property": "electric field gradients and quadrupole couplings", "method": {"name": "r²SCAN", "program": "dft", "known_error": "In our tests on 74 crystals, 83 quadrupole couplings of various elements lay typically 10% from the measured ones, and within 25% four times in five, though small ones can be far off."}, "notes": ["The gradients are for atoms at rest. Vzz is the tensor's principal value of largest size. A coupling is the size of eQVzz/h, for the isotope's tabulated quadrupole moment Q (Stone, IAEA, INDC(NDS)-0833, 2021).", "Spin–orbit coupling is left out, which can move the gradients at and beside In. In our tests it moved some heavy elements' by next to nothing, and Bi's in Bi₂Se₃ by over half."], "caution": "Some of these results are doubtful; see the notes after them.", "values": {"sites": {"Ca": {"Vzz_1e21_V_per_m2": 0.33, "asymmetry": 0.0, "isotope": "43Ca", "quadrupole_coupling_size_MHz": 0.33, "highest_NQR_line_MHz": 0.071}, "In": {"Vzz_1e21_V_per_m2": 5.92, "asymmetry": 0.49, "isotope": "115In", "quadrupole_coupling_size_MHz": 111, "highest_NQR_line_MHz": 18.1}, "Ga": {"Vzz_1e21_V_per_m2": 4.66, "asymmetry": 0.0, "Vzz_axis": "along c", "isotope": "69Ga", "quadrupole_coupling_size_MHz": 19.3, "highest_NQR_line_MHz": 9.63}}}, "structure": {"cell": {"a": 4.523, "c": 4.648}, "sites": [["Ca", "1a", 0, 0, 0], ["In", "2e", 0, 0.5, 0.5], ["Ga", "1c", 0.5, 0.5, 0]], "relaxed_in": "r²SCAN", "starting_structure": "a calculated one from the Alexandria database"}, "ground_state": {"method": "r²SCAN", "program": "dft", "energy_above_hull_meV_per_atom": 111, "magnetic_order": "none"}, "notes_on_the_results": {"notes": ["By Löwdin's projections, Ga's p orbital along the axis of Vzz holds 0.57 electrons, and the two across it 0.72 each on average. These counts move charge from anions to cations, so they compare only between sites with like neighbours, and to about 0.03 electron. In our tests an imbalance of under 0.2 electron followed the gradient poorly.", "At Ca and In, a coarser mesh of k-points may change the gradient by up to a quarter, or by 0.04 × 10²¹ V/m² where it is small."]}, "run_times": {"this_property": ["r²SCAN single point with electric field gradients (4 atoms, 10,368 k-points): 16 s on 16 vCPUs (AMD EPYC).", "r²SCAN single point with electric field gradients (4 atoms, 3,888 k-points): 27 s on 4 vCPUs (AMD EPYC).", "r²SCAN single point (4 atoms, 2,178 k-points): 17 s on 4 vCPUs (AMD EPYC).", "Together these used 7.2 vCPU-minutes."]}}